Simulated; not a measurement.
{"formula": "ZnF2·2H2O", "space_group": "C2/m", "property": "orbital make-up of the electronic states", "method": {"name": "r²SCAN+rVV10, with Löwdin's projections of the states", "program": "our DFT code", "known_error": "In our tests on 61 crystals, our DFT code and VASP agreed within 0.05 eV on a centre and 1 point on a share nine times in ten, but another choice of orbitals often changes a share by 10 to 60% of itself, and typically moves a centre by 0.1 eV, or by 0.3 for an early metal's d and 0.7 for a metal's p."}, "notes": ["Our DFT code projects the states on free atoms' orbitals, made orthogonal by Löwdin's method, and our own script averages over energy, so counts and shares are approximate.", "A shell's centre is the mean energy of the middle 80% of its filled states, over all its element's atoms, and its marks are the means around their 10% and 90% points. Its count includes its share of the bonds, so a formally empty shell has one too.", "What a shell has below the lowest energy that is counted, as in the 2s bands of N, O and F, is left out, so its count can be short.", "In our tests against measurement (in arXiv:1505.05245 and arXiv:2007.11150), r²SCAN put the d states of Zn and Cd 1.6 to 3.2 eV too high.", "Energies are from the valence-band top, and states are counted down to −12 eV, or −17 for Zn 3d. A shell may have gaps between its marks, so its centre is a mean and needn't be a level. Weight in a distant band can pull a mark far out, and the centre too.", "The shares of the highest filled and the lowest empty state are means over any states that are degenerate with them. Those within 0.3 eV can differ, since a flatter band nearby can outweigh that state.", "The remaining notes are on the crystal's structure and ground state.", "The gap in r²SCAN+rVV10 is typically 20 to 30% too narrow, by our tests."], "caution": "Some of these results are doubtful; see the notes after them.", "values": {"filled_shells": {"Zn 3d": {"electrons_per_atom": 10.0, "centre_eV": -2.9, "lower_mark_eV": -4.5, "upper_mark_eV": -0.7}, "O 2p": {"electrons_per_atom": 5.1, "centre_eV": -3.37, "lower_mark_eV": -6.9, "upper_mark_eV": -0.4}, "H 1s": {"electrons_per_atom": 0.3, "centre_eV": -6.54, "lower_mark_eV": -7.1, "upper_mark_eV": -3.8}, "F 2p": {"electrons_per_atom": 5.7, "centre_eV": -2.54, "lower_mark_eV": -4.6, "upper_mark_eV": -0.7}}, "shares_within_0.3_eV_of_the_valence_band_top_percent": {"O 2p": 55, "Zn 3d": 23, "F 2p": 20, "the rest": 2}, "shares_within_0.3_eV_of_the_conduction_band_bottom_percent": {"H 1s": 27, "F 2p": 2, "O 2p": 1, "the rest": 70}, "shares_of_the_highest_filled_state_percent": {"Zn 3d": 36, "F 2p": 35, "O 2p": 26, "the rest": 3}, "shares_of_the_lowest_empty_state_percent": {"H 1s": 28, "F 2p": 1, "the rest": 71}}, "structure": {"cell": {"a": 6.279, "b": 7.591, "c": 3.101, "beta": 101.32}, "sites": [["Zn", "2a", 0, 0, 0], ["O", "4g", 0, 0.264, 0], ["H", "8j", 0.1049, 0.3394, 0.1903], ["F", "4i", 0.2235, 0, 0.5758]], "relaxed_in": "r²SCAN+rVV10", "starting_structure": "a calculated one, made by putting other elements into a structure from the Materials Project or the Crystallography Open Database and relaxing it with the learned potential PET-OMat"}, "ground_state": {"method": "r²SCAN+rVV10", "program": "our DFT code", "energy_above_hull_meV_per_atom": 2, "magnetic_order": "none"}, "notes_on_the_results": {"notes": ["The rest of the states lies in shells that aren't named, such as most elements' outer s, or in no orbital, as between the atoms. At the conduction-band bottom it is so large that the named shells are a poor description. Most metals' empty p shells aren't projected on, so their neighbours' counts and shares take in part of that weight."]}, "run_times": {"this_property": ["Our DFT code, r²SCAN+rVV10 single point with density of states (9 atoms, 288 k-points, 2,592-point k-mesh for the density of states): 5 s on 16 vCPUs (AMD EPYC)."]}}